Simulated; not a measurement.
{"formula": "LaNi2P2", "space_group": "I4/mmm", "property": "shifts of the vibrations at Γ with pressure", "method": {"name": "harmonic modes at Γ, from force constants by perturbation theory in r²SCAN, in cells with 2% less and more volume, with the shape and atoms relaxed", "program": "The DFT code, with our own scripts for the modes and their slopes", "known_error": "In our only test on a metal, Sb, the slope was nearly twice the measured one, while in 14 insulators without moments, half of 62 measured slopes, all under 10 cm⁻¹ per GPa, were met within 0.4."}, "notes": ["A Grüneisen parameter is −d ln ν/d ln V, and a slope is that times the frequency over the bulk modulus, both at zero pressure and 0 K.", "In our tests, two codes' Grüneisen parameters differed by up to 0.15 for lines above 170 cm⁻¹, and mostly by up to 0.4 for those from 90 to 150, and none under 90 was compared. For a line near 90 cm⁻¹ that pressure softens fast, they were −5.9 and −4.4.", "In our tests on 20 non-magnetic metals in r²SCAN, 1.5 times the k-points along each axis changed the highest line's Grüneisen parameter by 3% or less in 18, and by 10 and 14% in the other two.", "The k-points can move a metal's low modes far: in our tests a denser mesh raised one by half in one metal, and made a large imaginary one real in another."], "caution": "Some of these results are doubtful; see the notes after them.", "values": {"highest_mode_slope_cm-1_per_GPa": 3.9, "highest_mode_gruneisen_parameter": 1.18, "least_gruneisen_parameter_of_modes_from_50_cm-1": null, "modes": [{"frequency_cm-1": 96, "symmetry": "Eg", "allowed_in": "Raman", "gruneisen_parameter": 1.7, "slope_cm-1_per_GPa": 1.7, "kinetic_energy_and_motion": "Ni 75%, P 25%"}, {"frequency_cm-1": 121, "symmetry": "Eu", "allowed_in": "infrared", "gruneisen_parameter": 3.4, "slope_cm-1_per_GPa": 4.2, "kinetic_energy_and_motion": "La 56%, Ni 36%"}, {"frequency_cm-1": 145, "symmetry": "A2u", "allowed_in": "infrared", "gruneisen_parameter": 3.2, "slope_cm-1_per_GPa": 4.8, "kinetic_energy_and_motion": "La 56%, Ni 23%, P 21%"}, {"frequency_cm-1": 171, "symmetry": "B1g", "allowed_in": "Raman", "gruneisen_parameter": 0.82, "slope_cm-1_per_GPa": 1.4, "kinetic_energy_and_motion": "Ni 100%"}, {"frequency_cm-1": 260, "symmetry": "A2u", "allowed_in": "infrared", "gruneisen_parameter": 0.3, "slope_cm-1_per_GPa": 0.8, "kinetic_energy_and_motion": "P 59%, Ni 40%; stretches Ni–P"}, {"frequency_cm-1": 295, "symmetry": "A1g", "allowed_in": "Raman", "gruneisen_parameter": null, "slope_cm-1_per_GPa": null, "kinetic_energy_and_motion": "P 100%"}, {"frequency_cm-1": 312, "symmetry": "Eu", "allowed_in": "infrared", "gruneisen_parameter": 0.64, "slope_cm-1_per_GPa": 2.1, "kinetic_energy_and_motion": "P 72%, Ni 27%; stretches Ni–P"}, {"frequency_cm-1": 327, "symmetry": "Eg", "allowed_in": "Raman", "gruneisen_parameter": 1.18, "slope_cm-1_per_GPa": 3.9, "kinetic_energy_and_motion": "P 75%, Ni 25%; stretches Ni–P"}], "bulk_modulus_GPa": 98, "percent_change_of_axes_for_1_percent_of_volume": {"a": 0.09, "c": 0.82}}, "structure": {"cell": {"a": 3.902, "c": 10.529}, "sites": [["La", "2a", 0, 0, 0], ["Ni", "4d", 0, 0.5, 0.25], ["P", "4e", 0, 0, 0.3559]], "relaxed_in": "r²SCAN", "starting_structure": "a measured one from the Crystallography Open Database"}, "ground_state": {"method": "r²SCAN", "program": "dft", "energy_above_hull_meV_per_atom": 14, "magnetic_order": "none"}, "notes_on_the_results": {"notes": ["The line at 295 cm⁻¹ moves too unevenly on the two sides to have a single slope. Squeezing and stretching give Grüneisen parameters of −0.48 and 0.28. Any other figure for such a line is the mean of the two sides', and counts as no value.", "If it's really a metal, free electrons largely hide the infrared lines.", "A separate calculation of its harmonic spectrum, by frozen waves, found no imaginary mode at its own wavevectors.", "The remaining notes are on the crystal's structure and ground state.", "Its cell's c ends 9% longer than in the measured structure from which it began, which is beyond the usual error."]}, "run_times": {"this_property": ["r²SCAN relaxation in a fixed cell, 7 runs (5 atoms, 1,125 k-points): from 14 s (2 steps) to 37 s (3 steps) on 4 vCPUs, summing to 2.4 min.", "r²SCAN DFPT Γ-point phonons with their ground state, 3 runs (5 atoms, 1,125 k-points): 82 s to 2.4 min each on 16 vCPUs, summing to 5.9 min.", "Together these used 1.7 vCPU-hours."]}}